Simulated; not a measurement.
{"subject": "Diffusion of Mo in place of Ni, with one Ni vacancy, along the (101) twin boundary of NiSi (MnP type)", "series": ["Vacancies, alone or with a guest, diffusing along the (101) twin boundary of NiSi (MnP type), in which the moving element changes", "Diffusion of Mo in place of Ni, with one Ni vacancy, along grain boundaries of NiSi (MnP type), in which the boundary changes"], "method": "Plane-wave PAW r²SCAN, at a cutoff of 480 eV, with no spin–orbit coupling, zero-point energy, tunnelling or entropy. The periodic cell has 224 sites and one defect, 10.1 Å from its images. Its size is fixed, as are the atoms at its second boundary, 13.3 Å away. The perfect crystal's cell has 96 sites, and meshes that are about as dense. A learned potential proposed the defect's forms and the hops between them, some of several atoms at once, within about 4.5 Å of the boundary. An optimiser of ours then relaxed on r²SCAN's forces the forms that might be lowest, and the forms and saddles of the lowest routes, aiming at 0.03 eV/Å, on 4 k-points and with a Gaussian smearing of 0.25 eV. Those runs had no spin. It passed by those of the host's hops that the potential, corrected by the case's DFT results, put about 0.3 eV or more under their route's top. For some lesser hop it found only a path that stays under the route's top, and no saddle. Hops in which atoms pass from site to site in a ring round the cell, or that take an antisite about half its width from the rest of the defect, were left out. Each relaxed hop was traced from end to end, in steps that move no atom by more than about 1 Å, so a short one may have no points but its ends and its top. No frequencies were calculated. Each energy is a single point on 21 k-points, with a search for lower electronic states, extrapolated from a smearing of 0.15 eV. There the program solves a few k-points and interpolates to the rest, and the search's trials take a coarser mesh. The other methods are such single points on r²SCAN's deciding structures, on 21 k-points, scaled to their own volume of NiSi: PBEsol (360 eV, lengths × 0.9978) and RPBE (360 eV, lengths × 1.0162). Lengths, charges and moments are r²SCAN's. A route is a chain of hops that carries Mo on without end, at least partly along the named direction, and its migration barrier is its highest point over that defect's lowest form. A guest and its vacancy or extra atom travel together, within about half the cell's width, so routes on which they part are left out. Of the host's atoms only Ni was sent from site to site, so forms and routes with antisites weren't sought, though any that turned up count. They could raise or lower the barrier. Each migration barrier counts from the lowest state in its own cell, so where the boundary binds the mover it can have a higher one than the crystal and still carry more.", "known_errors": "In random cases without a gap, a second search, twice as hard and on another potential, changed the easiest direction's value by 0.03 eV on average (2% of the mean value), and by over 0.1 eV in 4 of 32, and the other direction's by 0.02 eV on average (1% of the mean value), and by over 0.1 eV in 3 of 32. In tests, mostly of metals' grain boundaries, a new search in a cell of about twice the area changed the easiest direction's value by 0.15 eV on average (8% of the mean value), and by over 0.1 eV in 7 of 12, and the other direction's by 0.13 eV on average (6% of the mean value), and by over 0.1 eV in 3 of 11. One ordered boundary or interface at 0 K isn't a real one, which is more disordered and has many routes. ", "lab_check": "Too few measurements could be compared to pass or fail our migration barriers in conducting compounds. The mean error of r²SCAN was 1.56 eV for 3 loosely measured activation energies of guests in films of TiN (205% of their size, with all of ours too high). Such measurements disagree widely, and a film may have open gaps between its grains.", "clean_boundary": {"method": "r²SCAN", "crystal": "MnP type", "disorientation_deg": 85.01, "energy_J_m2": 0.573, "excess_volume_A": 0.15, "roomiest_hole_radius_A": 2.06, "roomiest_hole_radius_in_the_bulk_A": 1.93, "repeat_in_coincidence_cells": 2, "found_by": "A search of 978 trials on interatomic potentials, ranked by the learned PET-MAD, varied the grains' slide, the boundary's number of atoms and its repeat, at the crystal's composition. r²SCAN relaxed the lowest candidates, and this is the lowest of those that ended soundly, or the simplest that ties with it."}, "doubts": ["At the boundary a lone Ni vacancy's lowest route passes through antisites in r²SCAN. Those weren't sought systematically beside the guest, so the guest's barrier may be too high, and its values don't compare with that vacancy's."], "in_the_perfect_crystal": [{"defect": "Mo in place of Ni, with one Ni vacancy", "searched": {"PET-MAD": {"starts": 44, "forms": 30, "paths": 76}, "r²SCAN": {"forms": 13, "paths": 2, "further_tops_looked_at": 3}}, "forms": [{"form": "A", "Mo": {"neighbours_A": {"Si": [2.36, 2.42, 2.44, 2.46, 2.48, 2.51], "Ni": [2.67, 2.74, 2.79]}, "next_atom_beyond_those_A": 3.02, "Voronoi_volume_A3": 13.3, "from_the_nearest_Ni_site_A": 0.24, "Bader_charge_e": 0.13}, "emptiest_Ni_site_before_it_was_emptied": {"neighbours_A": {"Si": [2.26, 2.31, 2.31, 2.36, 2.39, 2.39], "Ni": [2.64, 2.64, 2.69, 2.69]}, "next_atom_beyond_those_A": 3.34, "Voronoi_volume_A3": 11.5}, "nearest_atom_to_that_site_now_A": 2.05, "Mo_to_that_A": 2.47, "over_the_lowest_form_eV": {"r²SCAN": 0.0}}, {"form": "B", "Mo": {"neighbours_A": {"Si": [2.35, 2.45, 2.45, 2.47, 2.47, 2.49], "Ni": [2.67, 2.69, 2.71, 2.8]}, "next_atom_beyond_those_A": 3.17, "Voronoi_volume_A3": 12.8, "from_the_nearest_Ni_site_A": 0.19, "Bader_charge_e": 0.18}, "emptiest_Ni_site_before_it_was_emptied": {"neighbours_A": {"Si": [2.26, 2.31, 2.31, 2.36, 2.39, 2.39], "Ni": [2.64, 2.64, 2.69, 2.69]}, "next_atom_beyond_those_A": 3.34, "Voronoi_volume_A3": 11.5}, "nearest_atom_to_that_site_now_A": 2.08, "Mo_to_that_A": 3.91, "over_the_lowest_form_eV": {"r²SCAN": 0.04}}, {"form": "C", "Mo": {"neighbours_A": {"Si": [2.35, 2.44, 2.45, 2.46, 2.47, 2.52], "Ni": [2.69, 2.72, 2.73, 2.76]}, "next_atom_beyond_those_A": 3.18, "Voronoi_volume_A3": 12.9, "from_the_nearest_Ni_site_A": 0.13, "Bader_charge_e": 0.17}, "emptiest_Ni_site_before_it_was_emptied": {"neighbours_A": {"Si": [2.26, 2.31, 2.31, 2.36, 2.39, 2.39], "Ni": [2.64, 2.64, 2.69, 2.69]}, "next_atom_beyond_those_A": 3.34, "Voronoi_volume_A3": 11.5}, "nearest_atom_to_that_site_now_A": 2.02, "Mo_to_that_A": 4.27, "over_the_lowest_form_eV": {"r²SCAN": 0.07}}, {"form": "D", "Mo": {"neighbours_A": {"Si": [2.41, 2.43, 2.43, 2.48, 2.48, 2.56, 2.72], "Ni": [2.8, 2.82, 2.94]}, "next_atom_beyond_those_A": 3.26, "Voronoi_volume_A3": 14.1, "from_the_nearest_Ni_site_A": 0.32, "Bader_charge_e": 0.19}, "emptiest_Ni_site_before_it_was_emptied": {"neighbours_A": {"Si": [2.26, 2.31, 2.31, 2.36, 2.39, 2.39], "Ni": [2.64, 2.64, 2.69, 2.69]}, "next_atom_beyond_those_A": 3.34, "Voronoi_volume_A3": 11.5}, "nearest_atom_to_that_site_now_A": 2.12, "Mo_to_that_A": 2.44, "host_atoms_well_off_their_sites": 1, "over_the_lowest_form_eV": {"r²SCAN": 1.51}}], "main_hops": [{"hop": 1, "between_forms": ["A", "A"], "atoms_that_move_A": [["Mo", 2.26]], "Mo_at_the_top": {"neighbours_A": {"Si": [2.33, 2.33]}, "next_atom_beyond_those_A": 2.58, "Voronoi_volume_A3": 15.3, "Bader_charge_e": 0.27}, "top_over_its_two_ends_eV": {"r²SCAN": [2.02, 2.02]}, "top_over_the_lowest_form_eV": {"r²SCAN": 2.02}}, {"hop": 2, "between_forms": ["A", "D"], "atoms_that_move_A": [["Ni", 2.12]], "Ni_at_the_top": {"neighbours_A": {"Si": [2.08, 2.13, 2.18]}, "next_atom_beyond_those_A": 2.43, "Voronoi_volume_A3": 12.5, "Bader_charge_e": -0.79}, "top_over_its_two_ends_eV": {"r²SCAN": [2.09, 0.58]}, "top_over_the_lowest_form_eV": {"r²SCAN": 2.09}}], "lowest_route_in_any_direction": {"hops_in_a_repeat": 6, "repeat_A": 3.35, "highest_hop": 2, "migration_barrier_eV": {"r²SCAN": 2.09, "PBEsol": 2.11, "RPBE": 1.9}}}], "at_the_boundary": [{"defect": "Mo in place of Ni, with one Ni vacancy", "searched": {"PET-MAD": {"starts": 212, "forms": 317, "paths": 510}, "r²SCAN": {"forms": 36, "paths": 17, "further_tops_looked_at": 7}}, "forms": [{"form": "A", "Mo": {"height_A": 1.33, "neighbours_A": {"Si": [2.48, 2.5, 2.52, 2.52, 2.57, 2.6, 2.84], "Ni": [2.7, 2.77, 2.95]}, "next_atom_beyond_those_A": 3.17, "Voronoi_volume_A3": 14.2, "from_the_nearest_Ni_site_A": 0.45, "Bader_charge_e": 0.34}, "emptiest_Ni_site_before_it_was_emptied": {"height_A": 0.34, "neighbours_A": {"Si": [2.26, 2.31, 2.32, 2.38, 2.42], "Ni": [2.54, 2.58, 2.65, 2.78, 2.82]}, "next_atom_beyond_those_A": 3.23, "Voronoi_volume_A3": 12.2}, "nearest_atom_to_that_site_now_A": 1.91, "Mo_to_that_A": 3.5, "over_the_lowest_form_eV": {"r²SCAN": 0.0}}, {"form": "B", "Mo": {"height_A": 1.33, "neighbours_A": {"Si": [2.49, 2.51, 2.51, 2.52, 2.57, 2.6, 2.85], "Ni": [2.7, 2.77, 2.95]}, "next_atom_beyond_those_A": 3.18, "Voronoi_volume_A3": 14.2, "from_the_nearest_Ni_site_A": 0.59, "Bader_charge_e": 0.35}, "emptiest_Ni_site_before_it_was_emptied": {"height_A": 0.34, "neighbours_A": {"Si": [2.26, 2.31, 2.32, 2.38, 2.42], "Ni": [2.54, 2.58, 2.65, 2.78, 2.82]}, "next_atom_beyond_those_A": 3.23, "Voronoi_volume_A3": 12.2}, "nearest_atom_to_that_site_now_A": 1.43, "Mo_to_that_A": 3.26, "host_atoms_well_off_their_sites": 2, "over_the_lowest_form_eV": {"r²SCAN": 0.0}}, {"form": "C", "Mo": {"height_A": 1.33, "neighbours_A": {"Si": [2.49, 2.51, 2.51, 2.52, 2.57, 2.6, 2.85], "Ni": [2.71, 2.77, 2.95]}, "next_atom_beyond_those_A": 3.19, "Voronoi_volume_A3": 14.2, "from_the_nearest_Ni_site_A": 0.58, "Bader_charge_e": 0.35}, "emptiest_Ni_site_before_it_was_emptied": {"height_A": 0.34, "neighbours_A": {"Si": [2.26, 2.31, 2.32, 2.38, 2.42], "Ni": [2.54, 2.58, 2.65, 2.78, 2.82]}, "next_atom_beyond_those_A": 3.23, "Voronoi_volume_A3": 12.2}, "nearest_atom_to_that_site_now_A": 1.43, "Mo_to_that_A": 3.26, "host_atoms_well_off_their_sites": 2, "over_the_lowest_form_eV": {"r²SCAN": 0.01}}, {"form": "D", "Mo": {"height_A": 1.26, "neighbours_A": {"Si": [2.48, 2.5, 2.55, 2.61, 2.64, 2.65, 2.84], "Ni": [2.73, 2.78, 3.03]}, "next_atom_beyond_those_A": 3.23, "Voronoi_volume_A3": 14.9, "from_the_nearest_Ni_site_A": 0.52, "Bader_charge_e": 0.38}, "emptiest_Ni_site_before_it_was_emptied": {"height_A": 0.34, "neighbours_A": {"Si": [2.26, 2.31, 2.32, 2.38, 2.42], "Ni": [2.54, 2.58, 2.65, 2.78, 2.82]}, "next_atom_beyond_those_A": 3.23, "Voronoi_volume_A3": 12.2}, "nearest_atom_to_that_site_now_A": 1.75, "Mo_to_that_A": 3.41, "host_atoms_well_off_their_sites": 1, "over_the_lowest_form_eV": {"r²SCAN": 0.04}}, {"form": "E", "Mo": {"height_A": 0.12, "neighbours_A": {"Si": [2.36, 2.46, 2.49, 2.59, 2.73, 3.0], "Ni": [2.73, 2.79, 2.84, 2.95, 2.97]}, "next_atom_beyond_those_A": 3.05, "Voronoi_volume_A3": 15.0, "from_the_nearest_Ni_site_A": 0.62, "Bader_charge_e": 0.44}, "emptiest_Ni_site_before_it_was_emptied": {"height_A": 0.34, "neighbours_A": {"Si": [2.26, 2.31, 2.32, 2.38, 2.42], "Ni": [2.54, 2.58, 2.65, 2.78, 2.82]}, "next_atom_beyond_those_A": 3.23, "Voronoi_volume_A3": 12.2}, "nearest_atom_to_that_site_now_A": 2.04, "Mo_to_that_A": 3.27, "host_atoms_well_off_their_sites": 1, "over_the_lowest_form_eV": {"r²SCAN": 0.06}}, {"form": "F", "Mo": {"height_A": 0.03, "neighbours_A": {"Si": [2.49, 2.51, 2.53, 2.64, 2.77, 2.8], "Ni": [2.67, 2.8, 2.96, 2.98, 3.01, 3.04]}, "next_atom_beyond_those_A": 3.6, "Voronoi_volume_A3": 15.9, "from_the_nearest_Ni_site_A": 1.47, "Bader_charge_e": 0.56, "moment_muB": 1.0}, "emptiest_Ni_site_before_it_was_emptied": {"height_A": 0.34, "neighbours_A": {"Si": [2.26, 2.31, 2.32, 2.38, 2.42], "Ni": [2.54, 2.58, 2.65, 2.78, 2.82]}, "next_atom_beyond_those_A": 3.23, "Voronoi_volume_A3": 12.2}, "nearest_atom_to_that_site_now_A": 1.53, "Mo_to_that_A": 1.53, "host_atoms_well_off_their_sites": 3, "over_the_lowest_form_eV": {"r²SCAN": 0.18}}, {"form": "G", "Mo": {"height_A": 0.16, "neighbours_A": {"Si": [2.38, 2.42, 2.48, 2.57, 2.81], "Ni": [2.46, 2.69, 2.72, 2.79, 2.8, 2.91, 3.06]}, "next_atom_beyond_those_A": 3.41, "Voronoi_volume_A3": 13.7, "from_the_nearest_Ni_site_A": 0.85, "Bader_charge_e": 0.47}, "emptiest_Ni_site_before_it_was_emptied": {"height_A": 1.91, "neighbours_A": {"Si": [2.24, 2.25, 2.29, 2.29, 2.35, 2.35], "Ni": [2.54, 2.54, 2.55]}, "next_atom_beyond_those_A": 3.35, "Voronoi_volume_A3": 10.8}, "nearest_atom_to_that_site_now_A": 2.15, "Mo_to_that_A": 3.6, "host_atoms_well_off_their_sites": 2, "over_the_lowest_form_eV": {"r²SCAN": 0.67}}, {"form": "H", "Mo": {"height_A": 1.35, "neighbours_A": {"Si": [2.47, 2.47, 2.54, 2.56, 2.61, 2.67, 2.87], "Ni": [2.77, 2.83, 2.97]}, "next_atom_beyond_those_A": 3.26, "Voronoi_volume_A3": 15.6, "from_the_nearest_Ni_site_A": 0.56, "Bader_charge_e": 0.34}, "emptiest_Ni_site_before_it_was_emptied": {"height_A": 1.7, "neighbours_A": {"Si": [2.25, 2.3, 2.32, 2.34, 2.35, 2.36], "Ni": [2.58, 2.65, 2.66]}, "next_atom_beyond_those_A": 3.09, "Voronoi_volume_A3": 11.7}, "nearest_atom_to_that_site_now_A": 1.71, "Mo_to_that_A": 3.54, "host_atoms_well_off_their_sites": 3, "over_the_lowest_form_eV": {"r²SCAN": 0.77}}, {"form": "I", "Mo": {"height_A": 1.25, "neighbours_A": {"Si": [2.39, 2.51, 2.63, 2.72, 2.84, 2.85], "Ni": [2.69, 2.79, 2.8]}, "next_atom_beyond_those_A": 3.08, "Voronoi_volume_A3": 15.8, "from_the_nearest_Ni_site_A": 1.93, "Bader_charge_e": 0.5}, "emptiest_Ni_site_before_it_was_emptied": {"height_A": 0.34, "neighbours_A": {"Si": [2.26, 2.31, 2.32, 2.38, 2.42], "Ni": [2.54, 2.58, 2.65, 2.78, 2.82]}, "next_atom_beyond_those_A": 3.23, "Voronoi_volume_A3": 12.2}, "nearest_atom_to_that_site_now_A": 1.78, "Mo_to_that_A": 1.94, "host_atoms_well_off_their_sites": 2, "over_the_lowest_form_eV": {"r²SCAN": 0.88}}, {"form": "J", "Mo": {"height_A": 0.09, "neighbours_A": {"Si": [2.32, 2.37, 2.43, 2.56, 2.78], "Ni": [2.74, 2.77, 2.77, 2.77]}, "next_atom_beyond_those_A": 3.08, "Voronoi_volume_A3": 15.6, "from_the_nearest_Ni_site_A": 0.47, "Bader_charge_e": 0.3}, "emptiest_Ni_site_before_it_was_emptied": {"height_A": 1.91, "neighbours_A": {"Si": [2.24, 2.25, 2.29, 2.29, 2.35, 2.35], "Ni": [2.54, 2.54, 2.55]}, "next_atom_beyond_those_A": 3.35, "Voronoi_volume_A3": 10.8}, "nearest_atom_to_that_site_now_A": 2.05, "Mo_to_that_A": 3.08, "host_atoms_well_off_their_sites": 2, "over_the_lowest_form_eV": {"r²SCAN": 1.13}}], "main_hops": [{"hop": 1, "between_forms": ["E", "F"], "atoms_that_move_A": [["Mo", 1.86]], "Mo_at_the_top": {"height_A": 0.15, "neighbours_A": {"Si": [2.4, 2.47, 2.5, 2.66, 2.75], "Ni": [2.68, 2.74, 2.75, 2.95]}, "next_atom_beyond_those_A": 3.1, "Voronoi_volume_A3": 15.6, "Bader_charge_e": 0.46, "moment_muB": 0.44}, "top_over_its_two_ends_eV": {"r²SCAN": [0.36, 0.23]}, "top_over_the_lowest_form_eV": {"r²SCAN": 0.41}}, {"hop": 2, "between_forms": ["one that isn't listed", "one that isn't listed"], "atoms_that_move_A": [["Ni", 2.56]], "Ni_at_the_top": {"height_A": 1.7, "neighbours_A": {"Si": [2.29, 2.31, 2.39, 2.39, 2.58], "Ni": [2.66]}, "next_atom_beyond_those_A": 3.0, "Voronoi_volume_A3": 14.7, "Bader_charge_e": -0.21, "moment_muB": 0.0}, "top_over_the_lowest_form_eV": {"r²SCAN": 1.38}}, {"hop": 3, "between_forms": ["one that isn't listed", "one that isn't listed"], "atoms_that_move_A": [["Ni", 2.56]], "Ni_at_the_top": {"height_A": 1.7, "neighbours_A": {"Si": [2.29, 2.31, 2.38, 2.39, 2.61], "Ni": [2.66]}, "next_atom_beyond_those_A": 3.0, "Voronoi_volume_A3": 14.7, "Bader_charge_e": -0.21, "moment_muB": 0.0}, "top_over_the_lowest_form_eV": {"r²SCAN": 1.4}}, {"hop": 4, "between_forms": ["one that isn't listed", "one that isn't listed"], "atoms_that_move_A": [["Ni", 2.56]], "Ni_at_the_top": {"height_A": 1.67, "neighbours_A": {"Si": [2.29, 2.31, 2.38, 2.39]}, "next_atom_beyond_those_A": 2.7, "Voronoi_volume_A3": 14.7, "Bader_charge_e": -0.2, "moment_muB": 0.0}, "top": "A saddle that converged only to 0.21 eV/Å.", "top_over_the_lowest_form_eV": {"r²SCAN": 1.4}}, {"hop": 5, "between_forms": ["E", "G"], "atoms_that_move_A": [["Ni", 2.56]], "Ni_at_the_top": {"height_A": 1.79, "neighbours_A": {"Si": [2.3, 2.37, 2.38, 2.39, 2.44]}, "next_atom_beyond_those_A": 2.7, "Voronoi_volume_A3": 14.6, "Bader_charge_e": -0.21, "moment_muB": -0.0}, "top": "A saddle that converged only to 0.24 eV/Å.", "top_over_its_two_ends_eV": {"r²SCAN": [1.4, 0.79]}, "top_over_the_lowest_form_eV": {"r²SCAN": 1.46}}, {"hop": 6, "between_forms": ["I", "J"], "atoms_that_move_A": [["Mo", 1.53]], "Mo_at_the_top": {"height_A": 0.28, "neighbours_A": {"Si": [2.33, 2.36]}, "next_atom_beyond_those_A": 2.62, "Voronoi_volume_A3": 16.0, "Bader_charge_e": 0.34, "moment_muB": 0.41}, "top_over_its_two_ends_eV": {"r²SCAN": [0.59, 0.34]}, "top_over_the_lowest_form_eV": {"r²SCAN": 1.47}}, {"hop": 7, "between_forms": ["H", "C"], "atoms_that_move_A": [["Ni", 2.71], ["Si", 1.2]], "Ni_at_the_top": {"height_A": 0.15, "neighbours_A": {"Si": [2.12, 2.21, 2.24, 2.31], "Mo": [2.58], "Ni": [2.66, 2.72]}, "next_atom_beyond_those_A": 3.12, "Voronoi_volume_A3": 13.8, "Bader_charge_e": -0.67}, "top_over_its_two_ends_eV": {"r²SCAN": [1.31, 2.07]}, "top_over_the_lowest_form_eV": {"r²SCAN": 2.08}}], "lowest_route_along_[010]": {"hops_in_a_repeat": 19, "repeat_A": {"[010]": 6.69, "[-101]": 0.0}, "highest_hop": 5, "migration_barrier_eV": {"r²SCAN": 1.46, "PBEsol": 1.55, "RPBE": 1.33}}, "lowest_route_along_[-101]": {"hops_in_a_repeat": 26, "repeat_A": {"[010]": 0.0, "[-101]": 7.56}, "highest_hop": 7, "migration_barrier_eV": {"r²SCAN": 2.08, "PBEsol": 2.07, "RPBE": 1.82}}}], "result": {"in the perfect crystal": {"migration_barrier_eV": {"r²SCAN": 2.09, "PBEsol": 2.11, "RPBE": 1.9}}, "along [010]": {"migration_barrier_eV": {"r²SCAN": 1.46, "PBEsol": 1.55, "RPBE": 1.33}}, "along [-101]": {"migration_barrier_eV": {"r²SCAN": 2.08, "PBEsol": 2.07, "RPBE": 1.82}}, "segregation_energy_eV_negative_if_bound": {"r²SCAN": -0.8, "PBEsol": -0.71, "RPBE": -0.62}, "easiest_top_over_the_lowest_state_in_the_perfect_crystal_eV": {"r²SCAN": 0.65, "PBEsol": 0.84, "RPBE": 0.71}, "easiest_direction_less_the_perfect_crystal_eV": {"r²SCAN": -0.64, "PBEsol": -0.56, "RPBE": -0.57}, "agreement": "The methods agree on the sign. In r²SCAN, PBEsol and RPBE the migration barrier is lower along the boundary. They span 0.08 eV, or 12% of the largest.", "with_the_segregation_energy_counted": {"about": "That difference plus the segregation energy is the change in the activation energy of the flux that this defect carries, while it's dilute and in equilibrium with the perfect crystal. A strongly bound one soon fills its sites, and then gains less. Another defect may carry more.", "easiest_direction_less_the_perfect_crystal_eV": {"r²SCAN": -1.44, "PBEsol": -1.26, "RPBE": -1.19}, "agreement": "The methods agree on the sign. In r²SCAN, PBEsol and RPBE that flux has a lower activation energy along the boundary. They span 0.25 eV, or 17% of the largest."}, "log10_rates": {"about": "The common logarithm of (kT/h) exp(−E/kT), per second, with that migration barrier as E. The prefactor is assumed, and entropies and correlation are left out, so it may be off by a few powers of ten. It's for a defect that is already there.", "at_100_C": {"easiest direction": {"r²SCAN": -6.8, "PBEsol": -8.0, "RPBE": -5.1, "spread": 2.9}, "perfect crystal": {"r²SCAN": -15.3, "PBEsol": -15.6, "RPBE": -12.8, "spread": 2.8}}, "at_400_C": {"easiest direction": {"r²SCAN": 2.2, "PBEsol": 1.5, "RPBE": 3.2, "spread": 1.7}, "perfect crystal": {"r²SCAN": -2.5, "PBEsol": -2.7, "RPBE": -1.1, "spread": 1.6}}}}, "structures": {"of": "Mo in place of Ni, with one Ni vacancy, at the boundary, relaxed in r²SCAN", "cell_A": [[6.6893, 7.5588, 0.0], [-6.6893, 7.5588, 0.0], [0.0, 0.0, 26.6576]], "boundary_at_z_A": 13.33, "symbols": "Si Si Si Si Si Si Si Si Si Si Si Si Si Si Si Si Ni Ni Ni Ni Ni Ni Ni Ni Ni Ni Ni Ni Ni Ni Ni Ni Ni Ni Ni Ni Ni Ni Ni Ni Si Si Si Si Si Si Si Si Si Si Si Si Si Si Si Si Si Si Si Si Si Si Si Si Si Si Si Si Si Si Si Si Si Si Si Si Si Si Si Si Si Si Si Si Si Si Si Si Si Si Si Si Si Si Si Si Si Si Si Si Si Si Si Si Si Si Si Si Si Si Si Si Si Si Si Si Si Si Si Si Si Si Si Si Si Si Si Si Si Si Si Si Si Si Si Si Ni Ni Ni Ni Ni Ni Ni Ni Ni Ni Ni Ni Ni Ni Ni Ni Ni Ni Ni Ni Ni Ni Ni Ni Ni Ni Ni Ni Ni Ni Ni Ni Ni Ni Ni Ni Ni Ni Ni Ni Ni Ni Ni Ni Ni Ni Ni Ni Ni Ni Ni Ni Ni Ni Ni Ni Ni Ni Ni Ni Ni Ni Ni Ni Ni Ni Ni Ni Ni Ni Ni Ni Ni Ni Ni Ni Ni Ni Ni Ni Ni Ni Ni Ni Ni Ni Mo", "lowest_form_A": [[2.51, 5.13, 0.21], [5.85, 4.46, 0.3], [0.84, 1.82, 1.82], [4.18, 1.82, 1.82], [0.84, 5.6, 24.84], [4.18, 5.6, 24.84], [5.85, 0.68, 26.36], [2.51, 1.35, 26.45], [2.51, 12.69, 0.21], [5.85, 12.02, 0.3], [0.84, 9.38, 1.82], [4.18, 9.38, 1.82], [0.84, 13.16, 24.84], [4.18, 13.16, 24.84], [5.85, 8.24, 26.36], [2.51, 8.91, 26.45], [0.57, 6.38, 0.34], [4.44, 6.38, 0.34], [0.96, 4.14, 1.7], [4.05, 4.14, 1.7], [2.51, 0.21, 1.78], [5.85, 0.26, 1.91], [5.85, 4.04, 24.75], [2.51, 3.99, 24.88], [0.96, 0.36, 24.96], [4.05, 0.36, 24.96], [4.44, 2.61, 26.31], [0.57, 2.6, 26.31], [0.57, 13.94, 0.34], [4.44, 13.94, 0.34], [0.96, 11.7, 1.7], [4.05, 11.7, 1.7], [2.51, 7.77, 1.78], [5.85, 7.82, 1.91], [5.85, 11.6, 24.75], [2.51, 11.55, 24.88], [0.96, 7.92, 24.96], [4.05, 7.92, 24.96], [4.44, 10.16, 26.31], [0.57, 10.16, 26.31], [0.83, 6.3, 2.59], [4.18, 6.3, 2.59], [5.85, 4.36, 3.2], [2.51, 4.4, 3.32], [2.5, 1.29, 3.83], [5.86, 1.29, 3.89], [4.18, 5.95, 5.7], [0.84, 5.94, 5.7], [4.18, 2.83, 6.29], [0.86, 2.85, 6.32], [5.85, 0.9, 7.02], [2.51, 0.92, 7.03], [5.83, 5.37, 7.66], [2.54, 5.38, 7.66], [0.87, 2.47, 9.46], [4.2, 2.49, 9.65], [4.18, 6.97, 10.03], [0.85, 6.96, 10.12], [5.86, 5.1, 10.79], [2.51, 5.08, 10.79], [5.84, 1.78, 11.5], [2.51, 1.87, 11.45], [0.78, 7.06, 13.02], [4.18, 6.23, 13.12], [4.34, 1.87, 13.81], [0.84, 3.18, 13.67], [2.55, 5.77, 15.2], [5.84, 5.78, 15.22], [2.49, 1.32, 15.91], [5.86, 1.24, 15.71], [0.86, 3.25, 16.5], [4.2, 3.18, 16.63], [4.19, 6.3, 17.18], [0.86, 6.3, 17.2], [2.53, 1.63, 19.0], [5.85, 1.62, 19.01], [2.51, 4.73, 19.62], [5.86, 4.73, 19.63], [0.83, 6.65, 20.36], [4.18, 6.65, 20.36], [0.84, 2.19, 20.96], [4.19, 2.18, 20.97], [5.86, 5.09, 22.78], [2.51, 5.09, 22.83], [2.51, 0.63, 23.34], [5.85, 0.59, 23.46], [0.84, 2.52, 24.07], [4.18, 2.52, 24.07], [0.83, 13.86, 2.59], [4.18, 13.86, 2.59], [5.86, 11.92, 3.2], [2.5, 11.95, 3.32], [2.51, 8.86, 3.83], [5.85, 8.86, 3.89], [4.18, 13.48, 5.67], [0.83, 13.51, 5.7], [4.18, 10.41, 6.31], [0.8, 10.4, 6.31], [5.85, 8.48, 7.03], [2.5, 8.49, 7.04], [5.86, 12.93, 7.65], [2.48, 12.94, 7.65], [0.8, 10.02, 9.46], [4.17, 10.03, 9.5], [4.17, 14.45, 9.99], [0.83, 14.53, 10.13], [5.88, 12.54, 10.71], [2.45, 12.53, 10.75], [5.87, 9.57, 11.5], [2.47, 9.58, 11.52], [0.86, 14.52, 13.01], [4.19, 13.76, 13.1], [4.21, 10.07, 13.52], [0.87, 10.75, 13.71], [2.49, 13.32, 15.16], [5.85, 13.4, 15.12], [2.52, 8.86, 15.92], [5.86, 8.87, 15.91], [0.8, 10.77, 16.48], [4.2, 10.76, 16.66], [4.17, 13.85, 17.15], [0.83, 13.86, 17.23], [2.49, 9.2, 18.98], [5.86, 9.2, 19.02], [2.5, 12.28, 19.62], [5.86, 12.28, 19.61], [0.84, 14.21, 20.36], [4.19, 14.2, 20.36], [0.83, 9.75, 20.95], [4.18, 9.74, 20.97], [5.85, 12.64, 22.77], [2.51, 12.64, 22.83], [2.51, 8.18, 23.34], [5.85, 8.15, 23.46], [0.83, 10.08, 24.07], [4.18, 10.09, 24.07], [0.83, 2.86, 4.04], [4.18, 2.86, 4.02], [2.51, 6.6, 4.14], [5.85, 6.57, 4.14], [4.17, 0.63, 5.45], [0.84, 0.65, 5.47], [5.85, 4.36, 5.51], [2.52, 4.36, 5.55], [4.18, 6.99, 7.81], [0.84, 6.96, 7.82], [5.81, 3.11, 7.89], [2.56, 3.11, 7.89], [0.88, 4.75, 9.19], [4.18, 4.73, 9.27], [5.83, 0.87, 9.28], [2.53, 0.89, 9.29], [0.91, 3.53, 11.45], [5.73, 7.26, 11.64], [2.62, 7.26, 11.64], [2.14, 5.09, 13.05], [6.23, 5.08, 13.09], [2.17, 1.21, 13.65], [5.69, 3.45, 14.96], [2.71, 3.45, 14.96], [4.19, 7.38, 15.11], [0.88, 7.35, 15.22], [5.86, 4.72, 17.36], [2.53, 4.72, 17.36], [4.22, 0.98, 17.43], [0.84, 1.04, 17.46], [2.51, 6.94, 18.79], [5.85, 6.94, 18.8], [0.85, 3.22, 18.82], [4.19, 3.22, 18.86], [2.51, 0.6, 21.11], [5.86, 0.6, 21.15], [0.84, 4.45, 21.19], [4.18, 4.45, 21.2], [5.85, 2.8, 22.52], [2.51, 2.84, 22.52], [0.83, 6.65, 22.63], [4.19, 6.65, 22.63], [0.83, 10.42, 4.03], [4.18, 10.42, 4.04], [2.5, 14.16, 4.14], [5.86, 14.12, 4.14], [4.17, 8.22, 5.46], [0.84, 8.2, 5.46], [5.86, 11.91, 5.51], [2.49, 11.91, 5.55], [4.17, 14.51, 7.77], [0.82, 14.53, 7.83], [5.86, 10.68, 7.87], [2.48, 10.68, 7.88], [0.8, 12.3, 9.21], [4.16, 12.27, 9.18], [5.87, 8.49, 9.31], [2.49, 8.49, 9.31], [0.68, 11.03, 11.5], [4.18, 11.15, 11.53], [5.74, 14.69, 11.57], [2.63, 14.72, 11.6], [2.24, 12.54, 12.98], [6.14, 12.57, 12.98], [6.14, 8.8, 13.67], [2.29, 8.8, 13.67], [5.73, 11.05, 15.04], [2.68, 11.02, 15.04], [4.11, 14.97, 15.08], [0.83, 14.9, 15.24], [5.87, 12.31, 17.34], [2.49, 12.28, 17.35], [4.19, 8.55, 17.47], [0.79, 8.59, 17.43], [2.52, 14.49, 18.78], [5.86, 14.48, 18.78], [0.82, 10.77, 18.81], [4.17, 10.78, 18.88], [2.5, 8.16, 21.11], [5.86, 8.17, 21.15], [0.84, 12.01, 21.2], [4.18, 12.0, 21.19], [5.86, 10.36, 22.52], [2.5, 10.39, 22.52], [0.83, 14.21, 22.63], [4.18, 14.2, 22.62], [4.24, 3.62, 12.0]], "top_of_the_easiest_route_A": [[2.51, 5.13, 0.21], [5.85, 4.46, 0.3], [0.84, 1.82, 1.82], [4.18, 1.82, 1.82], [0.84, 5.6, 24.84], [4.18, 5.6, 24.84], [5.85, 0.68, 26.36], [2.51, 1.35, 26.45], [2.51, 12.69, 0.21], [5.85, 12.02, 0.3], [0.84, 9.38, 1.82], [4.18, 9.38, 1.82], [0.84, 13.16, 24.84], [4.18, 13.16, 24.84], [5.85, 8.24, 26.36], [2.51, 8.91, 26.45], [0.57, 6.38, 0.34], [4.44, 6.38, 0.34], [0.96, 4.14, 1.7], [4.05, 4.14, 1.7], [2.51, 0.21, 1.78], [5.85, 0.26, 1.91], [5.85, 4.04, 24.75], [2.51, 3.99, 24.88], [0.96, 0.36, 24.96], [4.05, 0.36, 24.96], [4.44, 2.61, 26.31], [0.57, 2.6, 26.31], [0.57, 13.94, 0.34], [4.44, 13.94, 0.34], [0.96, 11.7, 1.7], [4.05, 11.7, 1.7], [2.51, 7.77, 1.78], [5.85, 7.82, 1.91], [5.85, 11.6, 24.75], [2.51, 11.55, 24.88], [0.96, 7.92, 24.96], [4.05, 7.92, 24.96], [4.44, 10.16, 26.31], [0.57, 10.16, 26.31], [0.83, 6.3, 2.58], [4.18, 6.3, 2.59], [5.85, 4.36, 3.19], [2.51, 4.39, 3.31], [2.52, 1.29, 3.82], [5.86, 1.28, 3.89], [4.18, 5.9, 5.68], [0.84, 5.9, 5.68], [4.2, 2.81, 6.28], [0.84, 2.8, 6.28], [5.86, 0.88, 7.0], [2.53, 0.87, 7.0], [5.84, 5.34, 7.63], [2.5, 5.34, 7.65], [0.87, 2.35, 9.3], [4.18, 2.41, 9.46], [4.15, 6.86, 10.08], [0.83, 6.82, 10.03], [5.85, 4.96, 10.73], [2.46, 4.87, 10.77], [5.91, 1.9, 11.4], [3.38, 1.5, 12.4], [0.82, 6.4, 13.16], [4.24, 6.94, 13.05], [4.22, 3.38, 13.83], [0.84, 3.53, 13.58], [2.55, 5.96, 15.19], [5.87, 5.85, 15.15], [2.46, 1.48, 15.71], [5.81, 1.36, 15.88], [0.83, 3.34, 16.65], [4.22, 3.32, 16.56], [4.2, 6.4, 17.22], [0.82, 6.36, 17.19], [2.5, 1.71, 19.01], [5.82, 1.67, 19.02], [2.5, 4.79, 19.65], [5.83, 4.79, 19.66], [0.82, 6.69, 20.38], [4.17, 6.7, 20.39], [0.83, 2.22, 20.99], [4.18, 2.23, 20.97], [5.85, 5.11, 22.79], [2.5, 5.11, 22.84], [2.51, 0.65, 23.34], [5.85, 0.61, 23.47], [0.83, 2.53, 24.07], [4.18, 2.53, 24.08], [0.84, 13.85, 2.58], [4.19, 13.86, 2.58], [5.86, 11.91, 3.18], [2.51, 11.95, 3.31], [2.5, 8.84, 3.82], [5.85, 8.84, 3.89], [4.2, 13.46, 5.68], [0.84, 13.45, 5.66], [4.18, 10.37, 6.27], [0.84, 10.38, 6.29], [5.84, 8.42, 6.94], [2.51, 8.43, 7.01], [5.86, 12.88, 7.62], [2.53, 12.91, 7.64], [0.86, 9.97, 9.44], [4.17, 9.95, 9.43], [4.19, 14.45, 10.08], [0.86, 14.41, 9.97], [5.84, 12.53, 10.78], [2.55, 12.5, 10.75], [6.05, 9.43, 11.12], [2.52, 9.44, 11.47], [0.76, 14.19, 13.15], [4.14, 14.32, 13.11], [4.03, 10.84, 13.76], [0.83, 10.14, 13.5], [2.42, 13.45, 15.15], [5.8, 13.47, 15.21], [2.5, 8.92, 15.91], [5.87, 9.02, 15.91], [0.81, 10.8, 16.72], [4.06, 10.89, 16.58], [4.13, 13.95, 17.22], [0.8, 13.96, 17.21], [2.49, 9.25, 19.02], [5.85, 9.27, 19.03], [2.49, 12.35, 19.66], [5.84, 12.33, 19.65], [0.82, 14.26, 20.38], [4.17, 14.26, 20.38], [0.82, 9.78, 20.99], [4.16, 9.78, 20.98], [5.84, 12.66, 22.78], [2.5, 12.67, 22.84], [2.5, 8.2, 23.35], [5.85, 8.16, 23.47], [0.83, 10.09, 24.08], [4.18, 10.09, 24.08], [0.83, 2.84, 4.01], [4.19, 2.85, 4.02], [2.5, 6.58, 4.12], [5.85, 6.55, 4.13], [4.19, 0.62, 5.43], [0.86, 0.61, 5.43], [5.86, 4.33, 5.49], [2.51, 4.32, 5.53], [4.16, 6.91, 7.79], [0.83, 6.93, 7.78], [5.86, 3.08, 7.85], [2.54, 3.07, 7.85], [0.81, 4.62, 9.21], [4.17, 4.68, 9.19], [5.87, 0.84, 9.28], [2.54, 0.82, 9.24], [4.15, 3.45, 11.49], [5.93, 7.14, 11.52], [2.4, 7.11, 11.62], [2.68, 4.97, 13.03], [5.72, 5.0, 12.98], [5.48, 1.28, 13.6], [1.54, 2.75, 11.54], [6.07, 3.54, 15.06], [2.47, 3.7, 15.18], [4.25, 7.47, 15.23], [0.81, 7.46, 15.14], [5.84, 4.8, 17.4], [2.53, 4.85, 17.4], [4.12, 1.11, 17.44], [0.85, 1.1, 17.48], [2.49, 7.0, 18.8], [5.84, 7.01, 18.82], [0.83, 3.29, 18.9], [4.18, 3.28, 18.86], [2.5, 0.64, 21.12], [5.84, 0.63, 21.17], [0.84, 4.49, 21.22], [4.16, 4.49, 21.22], [5.84, 2.82, 22.53], [2.51, 2.86, 22.53], [0.83, 6.67, 22.65], [4.18, 6.67, 22.64], [0.83, 10.4, 4.02], [4.18, 10.4, 4.01], [2.52, 14.15, 4.12], [5.86, 14.11, 4.14], [4.16, 8.17, 5.42], [0.85, 8.17, 5.45], [5.87, 11.88, 5.49], [2.52, 11.88, 5.53], [4.21, 14.48, 7.79], [0.84, 14.47, 7.74], [5.85, 10.62, 7.82], [2.52, 10.64, 7.85], [0.86, 12.22, 9.16], [4.2, 12.22, 9.19], [5.82, 8.35, 9.16], [2.5, 8.38, 9.29], [0.84, 11.07, 11.46], [4.31, 10.94, 11.49], [5.95, 14.71, 11.63], [2.44, 14.72, 11.56], [2.59, 12.56, 12.99], [5.64, 12.5, 13.06], [2.74, 8.77, 13.65], [5.83, 11.2, 15.18], [2.26, 11.13, 15.08], [4.1, 15.02, 15.24], [0.78, 15.07, 15.21], [5.81, 12.39, 17.39], [2.47, 12.38, 17.4], [4.19, 8.68, 17.48], [0.81, 8.6, 17.47], [2.49, 14.56, 18.81], [5.84, 14.54, 18.8], [0.8, 10.83, 18.92], [4.15, 10.85, 18.87], [2.49, 8.19, 21.13], [5.84, 8.21, 21.16], [0.84, 12.04, 21.22], [4.16, 12.04, 21.22], [5.84, 10.38, 22.52], [2.5, 10.41, 22.53], [0.83, 14.23, 22.65], [4.18, 14.23, 22.64], [-0.92, 1.55, 13.44]]}, "run_times": ["search for forms and paths on the learned potential PET-MAD (223 atoms): 11,429 s on 16 vCPUs (AMD EPYC).", "r²SCAN relaxations of forms, paths and saddles in the DFT code, 14 runs (223 atoms): 28 to 450 s each on one H100.", "force constants on the learned potential PET-MAD, from which DFT's optimiser starts, 13 runs (223 atoms): 70 to 459 s each on 8 vCPUs (AMD EPYC, Intel Xeon).", "search for forms and paths on the learned potential PET-MAD, 10 runs (95 to 223 atoms): 2 to 1,274 s each on 8 vCPUs (AMD EPYC, Intel Xeon).", "r²SCAN single point, with a search for lower electronic states, in the DFT code, 17 runs (223 atoms): 60 to 111 s each on one H100.", "PBEsol stresses of the perfect crystal, for its lattice, in the DFT code (8 atoms): 54 s on 16 vCPUs (AMD EPYC).", "PBEsol single point, with a search for lower electronic states, in the DFT code, 5 runs (223 atoms): 31 to 37 s each on one H100.", "RPBE stresses of the perfect crystal, for its lattice, in the DFT code (8 atoms): 49 s on 16 vCPUs (AMD EPYC).", "RPBE single point, with a search for lower electronic states, in the DFT code, 5 runs (223 atoms): 31 to 43 s each on one H100.", "r²SCAN single point, with a search for lower electronic states, in the DFT code (224 atoms): 55 s on one H200.", "PBEsol single point, with a search for lower electronic states, in the DFT code (224 atoms): 27 s on one H200.", "RPBE single point, with a search for lower electronic states, in the DFT code (224 atoms): 39 s on one H200.", "r²SCAN relaxations of forms, paths and saddles in the DFT code, 10 runs (95 atoms): 354 to 626 s each on 8 vCPUs (AMD EPYC 9755).", "r²SCAN single point, with a search for lower electronic states, in the DFT code, 7 runs (95 to 96 atoms): 413 to 765 s each on 8 vCPUs (AMD EPYC, AMD EPYC 9755).", "PBEsol single point, with a search for lower electronic states, in the DFT code, 4 runs (95 to 96 atoms): 172 to 255 s each on 8 vCPUs (AMD EPYC, AMD EPYC 9755).", "RPBE single point, with a search for lower electronic states, in the DFT code, 4 runs (95 to 96 atoms): 156 to 285 s each on 8 vCPUs (AMD EPYC, AMD EPYC 9755)."]}